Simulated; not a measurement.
{"reaction": "[Cu(C₄H₄NO₂)(H₂O)₄]⁺ + e⁻ ⇌ [Cu(C₄H₄NO₂)(H₂O)] + 3 H₂O", "what": "Reduction of Cu(II) with 1 × succinimidate, at a net charge of +1, to Cu(I), with no proton", "ligand": {"name": "succinimidate", "as_a_neutral_molecule": "C₄H₅NO₂", "SMILES_without_its_movable_protons,_and_with_its_donors_numbered": "[O:2]=C1CCC(=[O:3])[N-:1]1"}, "about": "An equilibrium in water at 25 °C and infinite dilution, of the sort that decides what wet etches, cleans and polishes dissolve and keep in solution. A complex here has one central atom, and is given in its lowest form found, with whatever number of bound waters that has. Ions and ligands are crossed to fill series, so many of these species would really precipitate, polymerise or react further, or form too slowly to be seen, and none of that is considered.", "series": ["Reduction of M(II) with 1 × succinimidate, at a net charge of +1, to M(I), with no proton", "Reduction of Cu(II) with 1 × L, at a net charge of +1, to Cu(I), with no proton", "Reduction of Cu(II) with n × succinimidate, at a net charge of +2 − n, to Cu(I), with no proton", "Reduction of Cu(II) with 1 × succinimidate, at a net charge of q, to Cu(I), with no proton"], "method": {"solvent": "There are two models of the water, both inside a continuum. The fuller one gives each solute 12 explicit outer waters, beyond any that are bound to its centre. The other has no outer waters. The continuum has no hydrogen bonds, and hydrates small or highly charged ions too weakly, so without outer waters a reaction that neutralises charge is often too favourable by many powers of ten.", "structures": "The learned potential OrbMol-v2, with a cheap continuum and corrections from DFT, searched the number of bound waters, the donors, the protons' places, the shape and the conformation. The lowest forms were then relaxed in B3LYP-D4 by PySCF, in C-PCM water with SMD's radii, with def2-SVP on H to F, def2-TZVP on heavier atoms (less the main groups' f functions), and diffuse functions on N, chalcogens and halogens. They were ranked by their free energy in ωB97M-V, the main method, less 8 kJ/mol for each bound water, which is our estimate of its gain from outer waters. The lowest was given outer waters, as were any close second and any likely form with one or two more bound waters, which may last only among outer ones. The lowest of those was then taken, by that method and the potential's vibrations, or by DFT's own where those were in doubt. It's used in every method. The model with no outer waters uses the form from which that cluster was begun, which needn't be its own lowest. Except under its clusters, a species is described below as it is with no outer waters.", "outer_waters": "The learned potential searched about 250 arrangements of the outer waters on that form, and B3LYP-D4 relaxed the whole of the likeliest cluster in which the solute keeps its protons and ligands. Its vibrations are from one-sided differences of DFT's forces, less the potential's estimate of their anharmonic error. A solute X has the chemical potential of X(H₂O)₁₂, less that of (H₂O)₁₂ at a twelfth of the liquid's concentration. One minimum so stands for the liquid's many arrangements. Bound waters may come off as it relaxes, which leaves more than 12 outer ones, and those further ones are subtracted at water's own chemical potential. The solute's conformation isn't searched again among the waters, so it may keep an inner hydrogen bond that they would really open. A free ligand, or an ion with only water's ligands, usually has the mean of two or three independent searches. Any CCSD(T) value with outer waters is ωB97M-V's, plus what CCSD(T) changes in the reaction without them, in which each proton is for this counted as H₃O⁺ less H₂O. There is none if a species has another form among the waters.", "free_energies": "All methods share the terms for nuclear motion: a rigid rotor with B3LYP-D4's unscaled harmonic vibrations, from differences of its forces, with Grimme's free-rotor entropy for modes under about 100 cm⁻¹. Small imaginary wavenumbers, which waters' nearly free turns often give, count as real. The terms include the spin's multiplicity and the symmetry number, which for a complex and its clusters is that of its donors on the nearest ideal polyhedron, halved if it's chiral and its ligand isn't. A linear complex has the whole molecule's, if that is larger. Other forms, conformers and orbital degeneracy aren't counted. Solutes are at 1 mol/L, and water is the pure liquid.", "energies": "Final energies are single points by PySCF, in the def2-TZVPD basis with density fitting, in SMD's continuum of water at 25 °C, with SMD18's radii for Br and I and at least 2 Å for each metal. Elements past Kr have def2's scalar-relativistic core potentials, and there is no other relativity, no spin–orbit coupling and no counterpoise correction. The second continuum is C-PCM, with 1.2 times the van der Waals radii (1.32 Å for H, and at least 2.4 Å for metals) and no surface tensions. The values in a vacuum are on the same structures. There most ions with two or more negative charges don't bind their last electrons, which only the basis holds in. Open shells are unrestricted. Several fillings of the centre's open shell were tried where its levels lie close.", "water": "With outer waters, a water molecule's chemical potential is the step from (H₂O)₁₂ to (H₂O)₁₃, by the means of about 16 searches of each. Without them, it's that of one molecule in the continuum, at 55.34 mol/L.", "protons": "With outer waters, the proton's chemical potential is calculated, as the step from (H₂O)₁₂ to H⁺(H₂O)₁₂. Without them it isn't calculated: its hydration free energy is −1112.5 kJ/mol, which Tissandier and colleagues derived from measurements (as given by Kelly, Cramer and Truhlar, J. Phys. Chem. B 111, 408).", "electrons": "The electron is at the standard hydrogen electrode, with H₂ gas at 1 bar calculated in the same method.", "properties": "Charges, spins and Wiberg's bond orders are of ωB97M-V's orbitals in SMD, in intrinsic atomic orbitals that are built on the free atoms' Hartree–Fock orbitals. The frontier levels are that calculation's too, where the lowest empty one is often a diffuse state, and the dipole is about the centre of mass.", "tests": "Of 464 species that were searched again with twice the starts, 13 came out over 14 kJ/mol lower with outer waters, which is 2.5 powers of ten in a constant, and 13 as much higher. The largest fall was 25 kJ/mol. Of 925 searches of outer waters on ions that had several, 1 ended over 25 kJ/mol above their middle one, or the lower of two. Such a stray is left out, but wouldn't be noticed in a complex with a ligand, which nearly always has only one. In 189 reactions with no outer waters, ωB97M-V/def2-QZVPPD was 2.9 kJ/mol from the main method on average (4.2% of their free energies' mean size). In 189 reactions with no outer waters, ωB97M-V by Psi4 was 0.9 kJ/mol from the main method on average (1.3% of their free energies' mean size).", "runs": "The runs below include those on rival forms, whose warnings needn't apply to the forms that are used."}, "results": [{"model": "with 12 outer waters", "equation": "[Cu(C₄H₄NO₂)(H₂O)₄]⁺ + e⁻ ⇌ [Cu(C₄H₄NO₂)(H₂O)] + 3 H₂O", "known_error": "Against 76 potentials that were measured, or follow from measured constants, ωB97M-V's values with 12 outer waters were 0.20 V off on average (34% of their mean size), with a mean error of +0.12. The other methods' average misses were: PBE0-D3(BJ) 0.19, r²SCAN-D4 0.31, CCSD(T) 0.08 (on 12). Between like-charged cases that differ only in the ion or the ligand, the 104 changes were off by 35% of their measured mean size, and 96% of the 83 of 0.2 V or more had the right sign. Within one oxidation state, the 46 changes were off by 14% of their measured mean size, and 100% of the 35 of 0.2 V or more had the right sign. The check of ωB97M-V, whose marks were 0.3 V, 50% and 85%, was passed. For the 4 with this case's charges, the mean error was +0.19. For the 12 with this ion, the mean error was −0.09, with a standard deviation of 0.09. Too few have this ligand to give an error for those.", "scatter": "Independent searches of one solute's outer waters scatter by about 6 kJ/mol, which here is a standard deviation of about 0.08 in the value.", "standard potential against the hydrogen electrode, in V": {"ωB97M-V": 0.3, "PBE0-D3(BJ)": 0.42, "r²SCAN-D4": 0.19}, "agreement": "The 3 methods agree in sign, and span 0.23, or 77% of ωB97M-V's value. They share the structures and the model of the water, whose errors aren't in that spread."}, {"model": "with no outer waters", "equation": "[Cu(C₄H₄NO₂)(H₂O)₄]⁺ + e⁻ ⇌ [Cu(C₄H₄NO₂)(H₂O)] + 3 H₂O", "known_error": "Against 76 potentials that were measured, or follow from measured constants, ωB97M-V's values with no outer waters were 0.47 V off on average (83% of their mean size), with a mean error of +0.43. The other methods' average misses were: PBE0-D3(BJ) 0.36, r²SCAN-D4 0.27, LC-ωPBE-D3(BJ) 0.44, CCSD(T) 0.29 (on 12). Between like-charged cases that differ only in the ion or the ligand, the 104 changes were off by 29% of their measured mean size, and 99% of the 83 of 0.2 V or more had the right sign. Within one oxidation state, the 46 changes were off by 18% of their measured mean size, and 100% of the 35 of 0.2 V or more had the right sign. The check of ωB97M-V, whose marks were 0.3 V, 50% and 85%, was missed. For the 4 with this case's charges, the mean error was +0.48. For the 12 with this ion, the mean error was +0.38, with a standard deviation of 0.18. Too few have this ligand to give an error for those.", "standard potential against the hydrogen electrode, in V": {"ωB97M-V": 0.66, "PBE0-D3(BJ)": 0.42, "r²SCAN-D4": 0.19, "LC-ωPBE-D3(BJ)": 0.71}, "agreement": "The 4 methods agree in sign, and span 0.52, or 79% of ωB97M-V's value. They share the structures and the model of the water, whose errors aren't in that spread.", "in_another_continuum": {"ωB97M-V in C-PCM": 0.65}}], "free_energy's_parts_kJ_per_mol, with H₂ as the reductant": {"ωB97M-V energy in a vacuum": 1040.9, "ωB97M-V SMD solvation": 123.8, "the protons' cited hydration": -1112.5, "B3LYP-D4 nuclear motion, with spin and symmetry": -116.4, "total with no outer waters": -64.2, "ωB97M-V change to the model with outer waters": 35.2, "total with 12 outer waters": -29.0}, "species": [{"species": "[Cu(C₄H₄NO₂)(H₂O)₄]⁺", "spin": "doublet", "spins_tried": ["doublet"], "ωB97M-V_⟨S²⟩": 0.752, "coordination_number": 5, "shape": "square pyramidal", "opposite_each_other": ["H₂O and H₂O", "H₂O and amide N of C₄H₄NO₂"], "bonds_to_the_centre": [{"donor": "amide N of C₄H₄NO₂", "B3LYP-D4_lengths_Å": [2.018], "ωB97M-V_bond_orders": [0.28]}, {"donor": "H₂O", "B3LYP-D4_lengths_Å": [2.003, 2.004, 2.048, 2.284], "ωB97M-V_bond_orders": [0.2, 0.19, 0.16, 0.07]}], "ωB97M-V_charges_e": {"Cu": 1.42, "C₄H₄NO₂": -0.57, "H₂O, on average": 0.04}, "ωB97M-V_spin_on_the_centre": 0.75, "most_positive_proton": {"on": "O", "ωB97M-V_charge_e": 0.44, "B3LYP-D4_bond_length_Å": 0.972}, "ωB97M-V_levels_eV": {"highest filled": -10.39, "lowest empty": -0.91}, "ωB97M-V_dipole_D": 10.69, "ωB97M-V_SMD_solvation_energy_kJ_per_mol": -328.8, "B3LYP-D4_zero_point_energy_kJ_per_mol": 474.7, "symmetry_number": 1, "searched": {"relaxations by the learned potential": 440, "constitutions ranked by DFT": 40, "forms that DFT began to relax": 12}, "other_forms": [{"form": "[Cu(C₄H₄NO₂)(H₂O)₅]⁺", "spin": "doublet", "shape": "octahedral", "donors": {"amide N of C₄H₄NO₂": 1, "H₂O": 5}, "free_energy_above_it_with_no_outer_waters_kJ_per_mol": {"ωB97M-V": 2.8, "PBE0-D3(BJ)": 6.6, "r²SCAN-D4": 3.5, "LC-ωPBE-D3(BJ)": 8.9}}, {"form": "[Cu(C₄H₄NO₂)(H₂O)₃]⁺", "spin": "doublet", "shape": "square planar", "donors": {"amide N of C₄H₄NO₂": 1, "H₂O": 3}, "free_energy_above_it_with_no_outer_waters_kJ_per_mol": {"ωB97M-V": 10.6, "PBE0-D3(BJ)": 7.7, "r²SCAN-D4": 10.5, "LC-ωPBE-D3(BJ)": 6.0}}], "B3LYP-D4_harmonic_wavenumbers_cm⁻¹": "13i 41 75 82 88 97 105 139 156 188 197 208 212 234 296 301 313 327 384 406 430 435 447 490 512 570 577 602 657 661 688 699 744 825 902 974 1014 1024 1024 1046 1148 1224 1252 1273 1311 1379 1392 1404 1562 1573 1586 1615 1636 1726 2989 3002 3073 3078 3124 3132 3740 3760 3776 3778 3812 3837", "B3LYP-D4_atoms_Å": "Cu 0.000 0.000 0.000; O -0.696 0.681 3.156; C -0.542 -0.527 2.930; C -0.718 -1.606 3.974; C -0.420 -2.895 3.215; C -0.102 -2.421 1.814; O 0.201 -3.179 0.883; N -0.192 -1.053 1.710; H -1.742 -1.549 4.373; H -0.027 -1.409 4.807; H -1.270 -3.592 3.166; H 0.444 -3.454 3.604; O 0.412 1.082 -1.689; O -2.198 -0.200 -0.590; O 0.670 -1.573 -1.046; O -0.057 1.769 0.938; H -0.033 1.945 -1.737; H 0.191 0.629 -2.520; H -2.767 -0.356 0.180; H -2.571 0.587 -1.018; H 0.145 -1.734 -1.847; H 0.518 -2.358 -0.433; H -0.360 1.541 1.873; H -0.720 2.372 0.564", "forms_compared_with_outer_waters": {"about": "Each is from its own search, and as DFT left it. Their free energies are by ωB97M-V and the learned potential's vibrations, and are unsure by about 10 kJ/mol. ", "forms": [{"form": "[Cu(C₄H₄NO₂)(H₂O)₄]⁺", "spin": "doublet", "shape": "square pyramidal", "donors": {"amide N of C₄H₄NO₂": 1, "H₂O": 4}, "free_energy_kJ_per_mol": 0}, {"form": "[Cu(C₄H₄NO₂)(H₂O)₅]⁺", "spin": "doublet", "shape": "octahedral", "donors": {"amide N of C₄H₄NO₂": 1, "H₂O": 5}, "free_energy_kJ_per_mol": 4}]}, "its_clusters_with_outer_waters": [{"hydrogen_bonds_given_to_the_outer_waters": 6, "hydrogen_bonds_taken_from_them": 3, "ωB97M-V_charge_on_them_e": 0.34, "B3LYP-D4_bonds_to_the_centre_Å": {"amide N of C₄H₄NO₂": [2.042], "H₂O": [2.0, 2.017, 2.019, 2.291]}, "ωB97M-V_chemical_potential_less_that_with_no_outer_waters_kJ_per_mol": -14.0}], "the_first_cluster's_B3LYP-D4_atoms_Å": "Cu 0.000 0.000 0.000; O -1.336 1.476 2.649; C -1.454 0.245 2.663; C -2.225 -0.512 3.721; C -2.069 -1.970 3.304; C -1.212 -1.893 2.062; O -0.843 -2.897 1.426; N -0.900 -0.604 1.730; H -3.266 -0.156 3.722; H -1.794 -0.281 4.706; H -3.017 -2.461 3.041; H -1.564 -2.601 4.050; O 1.104 0.499 -1.613; O -2.022 0.218 -1.056; O 0.351 -1.884 -0.634; O 0.233 1.881 0.637; H 1.346 1.455 -1.768; H 0.675 0.194 -2.462; H -2.796 0.296 -0.441; H -2.085 0.946 -1.712; H -0.265 -2.045 -1.397; H -0.018 -2.451 0.100; H -0.366 1.940 1.434; H -0.101 2.542 -0.025; O -1.704 2.016 -3.124; H -2.390 2.250 -3.766; H -1.157 1.307 -3.543; O 3.649 -0.036 -0.592; H 2.782 -0.010 -1.054; H 4.260 -0.449 -1.221; O -1.692 -2.133 -2.416; H -2.142 -2.819 -1.878; H -1.972 -1.283 -1.997; O 1.696 0.317 -5.793; H 1.964 1.211 -5.459; H 2.483 -0.239 -5.692; O -0.148 -0.100 -3.877; H 0.491 -0.082 -4.637; H -0.566 -0.977 -3.843; O -4.078 0.257 0.700; H -4.848 0.767 0.408; H -4.388 -0.684 0.734; O 1.925 2.987 -2.124; H 2.663 3.040 -1.467; H 1.168 3.498 -1.769; O 3.932 2.702 -0.302; H 4.814 2.989 -0.582; H 3.942 1.717 -0.382; O 2.215 2.820 -4.843; H 3.059 3.225 -5.092; H 2.161 2.912 -3.860; O -2.789 -3.792 -0.418; H -2.910 -4.752 -0.482; H -2.088 -3.660 0.254; O -0.580 3.649 -1.246; H -1.053 3.152 -1.958; H -1.132 4.412 -1.023; O -4.821 -2.371 0.818; H -5.658 -2.549 0.365; H -4.151 -2.918 0.344"}, {"species": "[Cu(C₄H₄NO₂)(H₂O)]", "spin": "singlet", "coordination_number": 2, "shape": "linear", "opposite_each_other": ["H₂O and amide N of C₄H₄NO₂"], "bonds_to_the_centre": [{"donor": "amide N of C₄H₄NO₂", "B3LYP-D4_lengths_Å": [1.879], "ωB97M-V_bond_orders": [0.32]}, {"donor": "H₂O", "B3LYP-D4_lengths_Å": [1.928], "ωB97M-V_bond_orders": [0.18]}], "ωB97M-V_charges_e": {"Cu": 0.68, "C₄H₄NO₂": -0.79, "H₂O": 0.11}, "most_positive_proton": {"on": "O", "ωB97M-V_charge_e": 0.447, "B3LYP-D4_bond_length_Å": 0.973}, "ωB97M-V_levels_eV": {"highest filled": -9.335, "lowest empty": 0.622}, "ωB97M-V_dipole_D": 6.34, "ωB97M-V_SMD_solvation_energy_kJ_per_mol": -112.6, "B3LYP-D4_zero_point_energy_kJ_per_mol": 275.5, "symmetry_number": 1, "searched": {"relaxations by the learned potential": 220, "constitutions ranked by DFT": 16, "forms that DFT began to relax": 9}, "other_forms": [{"form": "[Cu(C₄H₄NO₂)(H₂O)₂]", "spin": "singlet", "shape": "T-shaped", "donors": {"amide N of C₄H₄NO₂": 1, "H₂O": 2}, "free_energy_above_it_with_no_outer_waters_kJ_per_mol": {"ωB97M-V": 4.6, "PBE0-D3(BJ)": 4.0, "r²SCAN-D4": -1.4, "LC-ωPBE-D3(BJ)": 7.4}}], "B3LYP-D4_harmonic_wavenumbers_cm⁻¹": "35i 67 68 94 120 148 226 233 419 441 472 565 570 576 639 666 685 825 920 1004 1016 1017 1143 1224 1262 1265 1308 1380 1396 1409 1585 1625 1741 3067 3073 3117 3126 3734 3800", "B3LYP-D4_atoms_Å": "Cu 0.000 0.000 0.000; O -1.628 -2.407 1.280; C -1.626 -1.374 1.953; C -2.319 -1.201 3.294; C -2.007 0.244 3.686; C -1.163 0.761 2.532; O -0.694 1.898 2.449; N -0.988 -0.216 1.583; H -1.923 -1.947 3.999; H -3.394 -1.405 3.170; H -1.430 0.336 4.619; H -2.900 0.879 3.788; O 0.967 0.224 -1.653; H 1.517 1.023 -1.715; H 1.546 -0.516 -1.906", "forms_compared_with_outer_waters": {"about": "Each is from its own search, and as DFT left it. Their free energies are by ωB97M-V and the learned potential's vibrations, and are unsure by about 10 kJ/mol. ", "forms": [{"form": "[Cu(C₄H₄NO₂)(H₂O)]", "spin": "singlet", "shape": "linear", "donors": {"amide N of C₄H₄NO₂": 1, "H₂O": 1}, "free_energy_kJ_per_mol": 0}, {"form": "[Cu(C₄H₄NO₂)(H₂O)₂]", "spin": "singlet", "shape": "T-shaped", "donors": {"amide N of C₄H₄NO₂": 1, "H₂O": 2}, "free_energy_kJ_per_mol": 20}]}, "its_clusters_with_outer_waters": [{"hydrogen_bonds_given_to_the_outer_waters": 2, "hydrogen_bonds_taken_from_them": 4, "ωB97M-V_charge_on_them_e": 0.01, "B3LYP-D4_bonds_to_the_centre_Å": {"amide N of C₄H₄NO₂": [1.884], "H₂O": [1.909]}, "ωB97M-V_chemical_potential_less_that_with_no_outer_waters_kJ_per_mol": -13.0}], "the_first_cluster's_B3LYP-D4_atoms_Å": "Cu 0.000 0.000 0.000; O -1.962 -1.991 1.448; C -2.292 -0.797 1.541; C -3.527 -0.300 2.261; C -3.484 1.213 2.047; C -2.220 1.427 1.237; O -1.814 2.523 0.838; N -1.582 0.234 0.997; H -3.468 -0.600 3.319; H -4.414 -0.788 1.831; H -3.413 1.793 2.979; H -4.342 1.605 1.480; O 1.528 -0.299 -1.106; H 2.384 -0.372 -0.581; H 1.417 -1.163 -1.592; O -1.444 -3.064 -1.099; H -1.685 -3.998 -1.002; H -1.558 -2.680 -0.201; O 2.215 -0.482 2.619; H 1.839 0.389 2.901; H 2.729 -0.297 1.798; O 1.153 1.944 3.256; H 1.723 2.481 3.826; H 1.116 2.429 2.390; O 0.869 3.223 0.877; H -0.060 2.954 0.706; H 1.387 2.937 0.087; O 3.706 -0.317 0.324; H 4.321 0.407 0.077; H 4.215 -1.156 0.470; O 2.351 2.463 -1.360; H 2.033 1.553 -1.513; H 3.283 2.347 -1.076; O 1.050 -2.718 -2.099; H 0.117 -2.876 -1.796; H 1.080 -2.961 -3.037; O 2.280 -3.881 0.172; H 1.673 -3.478 0.842; H 1.957 -3.535 -0.686; O 4.104 -2.192 3.651; H 3.655 -2.920 4.107; H 3.388 -1.552 3.423; O 0.708 -2.713 2.097; H -0.194 -2.457 1.818; H 1.172 -1.863 2.290; O 4.678 -2.763 0.951; H 3.854 -3.212 0.639; H 4.542 -2.655 1.920; O 5.003 1.993 -0.468; H 5.336 2.568 0.239; H 5.709 1.978 -1.134"}], "run_times": ["a search by a learned potential (OrbMol-v2, with a cheap continuum), with single points by B3LYP-D4 in C-PCM water in PySCF (27 atoms): 365 s on 16 vCPUs (Intel Xeon).", "relaxation of the likeliest forms by B3LYP-D4 in C-PCM water, in PySCF, 2 runs (27 atoms): 687 to 1,240 s each on 16 vCPUs (AMD EPYC, Intel Xeon).", "a search by a learned potential (OrbMol-v2, with a cheap continuum), with single points and forces by B3LYP-D4 in C-PCM water in PySCF, 2 runs (21 to 27 atoms): 343 to 644 s each on 16 vCPUs (AMD EPYC, Intel Xeon).", "a search by a learned potential (OrbMol-v2, with a cheap continuum), with single points by B3LYP-D4 in C-PCM water in PySCF (3 atoms): 18 s on 8 vCPUs (AMD EPYC).", "relaxation of the likeliest forms by B3LYP-D4 in C-PCM water, in PySCF (3 atoms): 17 s on 4 vCPUs (AMD EPYC).", "vibrations by B3LYP-D4 in C-PCM water, in PySCF, 2 runs (2 to 3 atoms): 5 to 7 s each on 4 vCPUs (AMD EPYC).", "def2-TZVPD single points in PySCF, in four functionals in SMD water, and in ωB97M-V also in C-PCM and a vacuum, 8 runs (2 to 24 atoms): 5 to 1,619 s each on 4 vCPUs (AMD EPYC).", "def2-TZVPD single points in PySCF, in four functionals in SMD water, and in ωB97M-V also in C-PCM and a vacuum, 2 runs (27 atoms): 902 to 1,037 s each on 8 vCPUs (AMD EPYC, Intel Xeon).", "vibrations by B3LYP-D4 in C-PCM water, in PySCF, 5 runs (15 to 27 atoms): 142 to 1,468 s each on 16 vCPUs (AMD EPYC).", "a search of outer waters by a learned potential (OrbMol-v2, with a cheap continuum), 5 runs (51 to 63 atoms): 560 to 1,583 s each on 32 vCPUs (AMD EPYC, Intel Xeon).", "relaxation with outer waters by B3LYP-D4 in C-PCM water, in PySCF, 2 runs (60 to 63 atoms): 1,162 to 2,010 s each on 32 vCPUs (Intel Xeon).", "def2-TZVPD single points in PySCF, in three functionals in SMD water, 4 runs (54 to 63 atoms): 828 to 1,840 s each on 32 vCPUs (AMD EPYC, Intel Xeon).", "vibrations with outer waters by B3LYP-D4 in C-PCM water, in PySCF, 7 runs (51 to 60 atoms): 1,487 to 5,802 s each on 32 vCPUs (AMD EPYC, Intel Xeon).", "relaxation of the likeliest forms by B3LYP-D4 in C-PCM water, in PySCF (21 atoms): 822 s on 8 vCPUs (AMD EPYC).", "a search for forms with more bound waters by a learned potential (OrbMol-v2, with a cheap continuum), with single points by B3LYP-D4 in C-PCM water in PySCF (21 atoms): 73 s on 8 vCPUs (AMD EPYC).", "relaxation with outer waters by B3LYP-D4 in C-PCM water, in PySCF, 3 runs (51 to 57 atoms): 950 to 1,548 s each on 16 vCPUs (AMD EPYC).", "def2-TZVPD single points in PySCF, in three functionals in SMD water (51 atoms): 992 s on 16 vCPUs (Intel Xeon).", "relaxation by B3LYP-D4 in C-PCM water, in PySCF (2 atoms): 17 s on 4 vCPUs (AMD EPYC)."]}